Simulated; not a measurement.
{"formula": "Sc3Cu2Al7", "space_group": "R-3m", "property": "orbital make-up of the electronic states", "method": {"name": "r²SCAN, with Löwdin's projections of the states", "program": "our DFT code", "known_error": "In our tests on 61 crystals, our DFT code and VASP agreed within 0.05 eV on a centre and 1 point on a share nine times in ten, but another choice of orbitals often changes a share by 10 to 60% of itself, and typically moves a centre by 0.1 eV, or by 0.3 for an early metal's d and 0.7 for a metal's p."}, "notes": ["Our DFT code projects the states on free atoms' orbitals, made orthogonal by Löwdin's method, and our own script averages over energy, so counts and shares are approximate.", "A shell's centre is the mean energy of the middle 80% of its filled states, over all its element's atoms, and its marks are the means around their 10% and 90% points. Its count includes its share of the bonds, so a formally empty shell has one too.", "Energies are from the Fermi level, and states are counted down to −12 eV, or −17 for Sc 3d and Al 3p. A shell may have gaps between its marks, so its centre is a mean and needn't be a level. Weight in a distant band can pull a mark far out, and the centre too.", "Densities of states are of both spins, and are converged to about 5%, except beside narrow peaks and in dips. Those at the Fermi level are averaged over about 0.1 eV, so beside a steep edge they take in its tail.", "The rest of the states lies in shells that aren't named, such as most elements' outer s, or in no orbital, as between the atoms. Most metals' empty p shells aren't projected on, so their neighbours' counts and shares take in part of that weight.", "The d shell of Sc is wide enough to take in part of the neighbours' states, so its weight in the filled states and at the Fermi level can be too high."], "values": {"filled_shells": {"Sc 3d": {"electrons_per_atom": 1.9, "centre_eV": -1.54, "lower_mark_eV": -4.8, "upper_mark_eV": -0.2}, "Cu 3d": {"electrons_per_atom": 9.7, "centre_eV": -3.99, "lower_mark_eV": -4.8, "upper_mark_eV": -2.9}, "Al 3p": {"electrons_per_atom": 2.5, "centre_eV": -3.6, "lower_mark_eV": -7.7, "upper_mark_eV": -0.9}}, "states_at_the_fermi_level_per_eV_per_atom": 0.43, "mean_states_per_eV_per_atom_in_ranges_from_the_fermi_level": {"−1.5 to 0 eV": 0.44, "−0.3 to 0 eV": 0.45, "0 to 0.3 eV": 0.35, "0 to 1.5 eV": 0.49}, "shares_at_the_fermi_level_percent": {"Sc 3d": 57, "Al 3p": 27, "Cu 3d": 3, "the rest": 13}, "states_at_the_fermi_level_per_eV_per_atom_of_its_element": {"Sc 3d": 0.97, "Cu 3d": 0.066, "Al 3p": 0.2}}, "structure": {"cell": {"a": 5.309, "c": 24.702}, "sites": [["Sc", "3a", 0, 0, 0], ["Sc", "6c", 0, 0, 0.143], ["Cu", "6c", 0, 0, 0.3348], ["Al", "3b", 0, 0, 0.5], ["Al", "18h", 0.1638, 0.8362, 0.2535]], "relaxed_in": "r²SCAN", "starting_structure": "a calculated one from the Alexandria database"}, "ground_state": {"method": "r²SCAN", "program": "our DFT code", "energy_above_hull_meV_per_atom": 16, "magnetic_order": "none"}, "notes_on_the_results": {"notes": ["Within 1.5 eV of the Fermi level the density of states, per eV and atom and averaged over about 0.1 eV, is highest (0.86) at +1.20 eV. Within 1.5 eV of the Fermi level it is lowest (0.20) at +0.55 eV."]}, "run_times": {"this_property": ["Our DFT code, r²SCAN single point with density of states (12 atoms, 8×8×8 k-mesh, 15×15×15 k-mesh for the density of states): 25 s on 16 vCPUs (AMD EPYC)."]}}